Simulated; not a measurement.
{"formula": "MgCdSe2", "space_group": "R3m", "property": "lattice thermal conductivity", "of": {"temperature_K": 300}, "method": {"name": "the phonons' Boltzmann equation with three-phonon, four-phonon and isotope scattering, and wave-like tunnelling between branches, on forces from r²SCAN+rVV10", "program": "The DFT code, phono3py 4.13 and FourPhonon 1.3, with our own scripts for the force constants", "known_error": "In our test of r²SCAN near 300 K on 44 crystals that are bonded in three dimensions, it lay typically 13% above single crystals' measured values and 50% above polycrystals', and one in ten was off by a factor of 2."}, "notes": ["Mg and Cd are ordered here on sites with like surroundings, over which a real sample may mix them at random. The conductivity is the ordered model's. Scattering by disorder is left out, so the disordered alloy's may be several times lower, above all where it mixes unlike masses.", "The conductivity is a mean over directions, for the perfect lattice as it is at 0 K, whether or not that survives to this temperature.", "The force constants were fitted to the forces in 150 randomly displaced supercells, with Born charges found by perturbation theory with r²SCAN.", "The strongest bonds set the cubic forces' share, which says little of a loosely held atom.", "The carriers' medians are weighted by the heat that each mode carries, and that of the free path needn't be the product of the other two. These medians follow whichever modes still carry the heat, so more scattering can raise them.", "Branches are counted from the lowest at each wavevector.", "The phonons' mesh has 3,249 wavevectors, and a listed mode's share of the heat is that of all its equivalent wavevectors together. The modes nearest Γ also stand for the longer waves that the mesh misses, so their shares, and those of the lowest frequencies, depend on the mesh. The four-phonon rates are sampled at random, so the lifetime and share of a mode that is scattered mostly that way can be far off.", "Tunnelling between branches is in the conductivity, and is left out of the shares of the heat and of the medians.", "The grains' walls are taken to scatter every phonon. The values by axis within one grain have the bulk crystal's tunnelling.", "An element's sites are numbered in the order in which the structure lists them.", "Wavevectors q are in the reciprocal axes of the conventional cell.", "The remaining notes are on the crystal's structure and ground state.", "The gap in r²SCAN+rVV10 is typically 20 to 30% too narrow, by our tests."], "values": {"conductivity_W_per_m_K": 7.4, "conductivity_by_axis_W_per_m_K": {"a": 8.0, "b": 8.0, "c": 6.3}, "isotopically_pure_conductivity_W_per_m_K": 7.7, "conductivity_in_100_nm_grains_W_per_m_K": 4.2, "conductivity_by_axis_within_one_100_nm_grain_W_per_m_K": {"a": 4.8, "b": 4.8, "c": 2.9}, "frequency_below_which_heat_is_carried_in_100_nm_grains_cm-1": {"50%": 56, "90%": 106}, "percent_of_heat_by_the_lowest_three_branches_in_100_nm_grains": 54, "lattice_thermal_diffusivity_mm2_per_s": 5.2, "isochoric_heat_capacity_MJ_per_m3_K": 1.43, "heat_carriers": {"median_free_path_nm": 58, "median_speed_km_per_s": 1.9, "median_lifetime_ps": 31, "percent_of_heat_capacity_that_carries_half_the_heat": 2.0}, "frequency_below_which_heat_is_carried_cm-1": {"50%": 37, "90%": 90}, "percent_of_heat_by_frequency_cm-1": {"0 to 20": 20, "20 to 40": 34, "40 to 60": 16, "60 to 80": 15, "80 to 100": 8, "100 to 120": 3, "over 120": 4}, "percent_of_heat_by_branch": {"1": 22, "2": 27, "3": 21, "4": 16, "5": 12, "6": 2, "7 to 12": 1}, "modes_that_carry_the_most_heat": [{"branch": 3, "at": "q = (1/19, 0, 0)", "equivalent_wavevectors": 6, "frequency_cm-1": 20, "speed_km_per_s": 4.2, "lifetime_ps": 140, "percent_of_heat": 4.0}, {"branch": 2, "at": "q = (1/19, 0, 0)", "equivalent_wavevectors": 6, "frequency_cm-1": 9, "speed_km_per_s": 2.0, "lifetime_ps": 580, "percent_of_heat": 3.6}, {"branch": 1, "at": "q = (1/19, 0, 0)", "equivalent_wavevectors": 6, "frequency_cm-1": 8, "speed_km_per_s": 2.1, "lifetime_ps": 360, "percent_of_heat": 2.6}, {"branch": 2, "at": "q = (0, 1/19, 1/3)", "equivalent_wavevectors": 6, "frequency_cm-1": 17, "speed_km_per_s": 2.6, "lifetime_ps": 190, "percent_of_heat": 2.1}, {"branch": 3, "at": "q = (0, 1/19, 1/3)", "equivalent_wavevectors": 6, "frequency_cm-1": 29, "speed_km_per_s": 3.8, "lifetime_ps": 85, "percent_of_heat": 2.0}, {"branch": 2, "at": "q = (1/19, 0, 1/3)", "equivalent_wavevectors": 6, "frequency_cm-1": 15, "speed_km_per_s": 2.0, "lifetime_ps": 310, "percent_of_heat": 1.9}, {"branch": 3, "at": "q = (1/19, 0, 1/3)", "equivalent_wavevectors": 6, "frequency_cm-1": 27, "speed_km_per_s": 3.7, "lifetime_ps": 88, "percent_of_heat": 1.9}, {"branch": 1, "at": "q = (1/19, 0, 1/3)", "equivalent_wavevectors": 6, "frequency_cm-1": 14, "speed_km_per_s": 1.9, "lifetime_ps": 280, "percent_of_heat": 1.7}], "heat_capacity_weighted_anharmonic_linewidth_percent_of_frequency": 1.4, "cubic_forces_at_classical_thermal_displacements_percent_of_harmonic": 24, "four_phonon_percent_of_heat_carrying_phonons_scattering": 21, "tunnelling_percent_of_conductivity": 1}, "structure": {"cell": {"a": 4.256, "c": 20.802}, "sites": [["Mg", "3a", 0, 0, 0], ["Cd", "3a", 0, 0, 0.4979], ["Se", "3a", 0, 0, 0.3709], ["Se", "3a", 0, 0, 0.8768]], "relaxed_in": "r²SCAN+rVV10", "starting_structure": "a calculated one from the Alexandria database"}, "ground_state": {"method": "r²SCAN+rVV10", "program": "dft", "energy_above_hull_meV_per_atom": 15, "magnetic_order": "none"}, "notes_on_the_results": {"notes": ["The conductivity would be 30% higher without four-phonon scattering, and 3% lower in the relaxation-time approximation.", "Our own correction for the longest sound waves, which phono3py's mesh samples poorly, gives 10% of the conductivity.", "By the fitted force constants, the lowest optical mode at Γ is 43 cm⁻¹, moving the atoms mostly perpendicular to c, with 60% of its kinetic energy on Se (49% on Se1 and 11% on Se2), 24% on Cd and 15% on Mg; and the lowest mode of the waves that double the cell, at q = (0, 0, 3/2), is 28 cm⁻¹, moving the atoms mostly perpendicular to c, with 63% of its kinetic energy on Cd and 37% on Se (37% on Se2). Under 40 cm⁻¹ the fit can be off by tens of cm⁻¹, and can hide a weak instability.", "A separate calculation of its harmonic spectrum, by frozen waves, found no imaginary mode at its own wavevectors."]}, "run_times": {"this_property": ["Drawing of randomly displaced supercells: 1 s on 4 vCPUs (Intel Xeon).", "r²SCAN+rVV10 single point, 80 runs: from 7 s (20 atoms, 18 k-points) to 38 s (32 atoms, 24 k-points) on 16 vCPUs (AMD EPYC), summing to 18 min.", "r²SCAN+rVV10 single point, 74 runs: from 11 s (16 atoms, 2×2×2 k-mesh) to 37 s (28 atoms, 8 k-points) on 4 vCPUs (AMD EPYC), summing to 28 min.", "r²SCAN DFPT permittivity and Born charges with their ground state (4 atoms, 196 k-points, further k-points of its own for the field's response): 46 s on 4 vCPUs (AMD EPYC).", "phono3py and FourPhonon, phonon Boltzmann transport with three-phonon scattering and randomly sampled four-phonon processes, after a fit of force constants to given forces (4 atoms, 3,249 three-phonon q-points): 2.7 min on 16 vCPUs (AMD EPYC).", "Together these used 7.4 vCPU-hours."]}}